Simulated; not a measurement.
{"property": "XPS core-level shifts at a defect", "host": "cuprite Cu₂O", "formula": "Cu2O", "space_group": "Pn-3m", "defect": "Na on a site of Cu next to Zn on a site of Cu", "symbol": "Na_Cu–Zn_Cu(-1)", "charge": -1, "series": ["Core-level shifts of Na in cuprite Cu₂O", "Core-level shifts of Zn in cuprite Cu₂O", "Core-level shifts of the host's atoms around a guest on a site of Cu next to Zn on a site of Cu in cuprite Cu₂O"], "method": "Every value is calculated by DFT, and not measured, in the plane-wave PAW program VASP 6.6.1. The cell has 120 sites, on a lattice from r²SCAN in our DFT code, with one mean-value k-point, a cutoff of 410 eV, a finer grid for the density than usual and the PAW files Cu, Na_pv, O and Zn. The start is the lowest state of this charge in an earlier search of many sites, shapes and spins, in r²SCAN and HSE06. Its relaxation is in the meta-GGA r²SCAN, as a closed shell. That state's bonds, charges and core levels are used to choose at most three atoms, within 5.5 Å of the defect. On that structure, r²SCAN, the screened hybrid HSE06 and the GGA PBEsol give each one's binding energy as the difference of two total energies (ΔSCF), without and with a whole core hole. Its electron leaves the cell, the valence electrons relax, and the atoms and the other core electrons are held. The hole has no spin, and there is no spin–orbit coupling. Such an energy holds a constant of the PAW file, so only its shift is given, from a reference in the same supercell. Our own code aligns each cell with the perfect one by its far atoms' core levels, and takes out the potential of a charged defect's images, as Kumagai and Oba's point charges (Phys. Rev. B 89, 195205) in the crystal's calculated static permittivity. Bader charges are from critic2, with the smooth valence density summed in the whole density's basins, so they can differ from all-electron ones. The warm-ups start from neutral atoms' density, which in a charged cell draws a harmless warning from VASP's mixer (BRMIX).", "definitions": "A positive shift is to a higher binding energy. It's that between two peaks of one sample, with one Fermi level, in the limit of few defects. A defect that moves the Fermi level also moves all the peaks together, which isn't counted. A charged defect's own potential is counted, with no screening by free carriers or by a nearby defect of the other sign. The initial-state part is from the Kohn–Sham core level in the ground state, and the screening part is the rest, which is negative where the electrons screen the hole better than at the reference. The final state is the one that an SCF with a closed shell reached, and there are no satellites, widths or intensities. Few atoms lie beside a dilute defect, so a shift doesn't show that its peak could be seen. A small v is a vacancy.", "lab_check": "This method missed its lab check, whose mark was a mean miss of 25%. On 36 shifts of a host's atom with one or two known bonds changed, r²SCAN's mean miss was 0.63 eV, or 56% of the measured shifts' mean size (59% in HSE06 and 52% in PBEsol). Of the 34 that were measured at 0.3 eV or more, it gave 33 the right sign and 1 almost no shift, but it gave the smaller shift of Si–H in silicon the wrong sign. All are lines of O, C, Si, Ge or As, so no metal's line was checked, and none was measured at a lone defect in a bulk crystal. They are of the same bond at a surface, at an interface or in a film, where its strain, screening and charge differ. Our shift was too large in 13 of the 14 where our defect was charged (mostly O–H), and too small in 15 of the 22 where it was neutral. On 6 shifts between two forms of a guest, mostly in heavily doped or implanted samples, r²SCAN's mean miss was 2.55 eV (89%), with every sign right. Most of that miss is from two shifts in SiO₂ between forms of opposite charge, which it made about 2.5 times too large.", "known_error": "In our tests in r²SCAN, a cell about twice as large moved 35 shifts at 16 charged defects by a mean 0.02 eV (1.5% of their mean size) and at most 0.08, and 12 shifts at 6 neutral ones by a mean 0.04 eV (6%) and at most 0.15, at a deep defect in silicon. A cutoff of 600 eV with harder PAW files for the light elements moved 20 shifts by a mean 0.01 eV (0.7%). Like atoms' core levels in the perfect cells differ by up to 0.04 eV, and mostly by under 0.01, so a shift of under 0.1 eV means little. Searching 61 defects again, with three times the random moves, found a lower state at 7 of their 183 stable charges (4%).", "lines": [{"line": "Na 1s", "atom": "Na1", "which": "the defect's own Na", "neighbours_in_r²SCAN": "4 O at 2.16 to 2.48 Å", "Bader_charge_in_r²SCAN_e": 0.85, "against": "the line of Na_Cu(0) in the same crystal", "shift_eV": {"r²SCAN": -0.68, "HSE06": -0.87, "PBEsol": -0.63}, "agreement_between_methods": "The three methods agree on the sign. They span 0.24 eV, or 33% of their mean size.", "parts_in_r²SCAN_eV": {"initial_state": -0.7, "screening": 0.02}, "alignment_and_images_included_in_r²SCAN_eV": -0.44, "reference_sites_in_r²SCAN": [{"neighbours": "2 O at 2.10 Å", "Bader_charge_e": 0.84}]}, {"line": "Zn 2p", "atom": "Zn2", "which": "the defect's own Zn", "neighbours_in_r²SCAN": "2 O at 2.05 Å and 4 Cu at 2.44 to 2.62 Å", "Bader_charge_in_r²SCAN_e": 0.51, "against": "the line of Zn_Cu(+1) in the same crystal", "note": "With the hole in the reference the lowest empty level lies only 0.05 eV in r²SCAN above the highest filled one, at this k-point, and the far atoms feel only part of the charge that they do of a hole in the perfect crystal (66% in r²SCAN). So some charge may have fallen towards that hole, or another final state may lie close by, and this shift is less sure.", "shift_eV": {"r²SCAN": -2.22, "HSE06": -2.87}, "no_value": {"PBEsol": "Its reference gave no value. With the core hole, the far atoms feel about half of the usual charge or less, by a rough test of ours. So unless a filled defect level is only polarised, the valence band may have given the defect much of an electron, leaving a hole spread over the cell, whose energy this cell can't give."}, "agreement_between_methods": "The two methods agree on the sign. They span 0.65 eV, or 26% of their mean size.", "parts_in_r²SCAN_eV": {"initial_state": -2.05, "screening": -0.17}, "alignment_and_images_included_in_r²SCAN_eV": -0.91, "reference_sites_in_r²SCAN": [{"neighbours": "2 O at 1.85 Å", "Bader_charge_e": 1.02}]}, {"line": "O 1s", "atom": "O4", "which": "the O whose bonds the defect changes most, or one of several such, which is on or near a site of its own, 2.1 Å from the nearest part of the defect", "neighbours_in_r²SCAN": "3 Cu at 1.84 to 1.91 Å, 1 Zn at 2.05 Å and 1 Na at 2.48 Å", "Bader_charge_in_r²SCAN_e": -1.16, "against": "the line of O in the perfect crystal", "note": "With the hole the far atoms feel only part of the charge that they do of a hole in the perfect crystal (73% in r²SCAN). So some charge may have fallen towards that hole, or another final state may lie close by, and this shift is less sure.", "shift_eV": {"r²SCAN": -1.03, "HSE06": -1.17, "PBEsol": -0.99}, "agreement_between_methods": "The three methods agree on the sign. They span 0.18 eV, or 17% of their mean size.", "parts_in_r²SCAN_eV": {"initial_state": -0.78, "screening": -0.25}, "alignment_and_images_included_in_r²SCAN_eV": -0.47, "reference_sites_in_r²SCAN": [{"neighbours": "4 Cu at 1.84 Å", "Bader_charge_e": -1.1}]}], "structure_in_r²SCAN": {"shape": "One Na lies 0.88 Å from a 2-fold site of Cu, with 4 O at 2.16 to 2.48 Å. One Zn lies 0.85 Å from a 2-fold site of Cu, with 2 O at 2.05 Å and 4 Cu at 2.44 to 2.62 Å. Those two atoms are 2.97 Å apart.", "largest_force_eV_per_Å": 0.04, "triplet_above_the_closed_shell_at_this_structure_and_k_point_eV": 0.41, "nearest_and_most_shifted_atoms": {"columns": "atom, x, y and z (Å from the defect's middle), Bader charge (e), and initial-state shift (eV; Cu 2p, Na 1s, O 1s and Zn 2p) from its own site in the perfect crystal, or for one of the defect's own atoms from its reference", "rows": ["Na1 1.018 -0.038 -1.079 +0.85 -0.70", "Zn2 -1.017 0.039 1.079 +0.51 -2.05", "O3 0.711 -1.065 1.132 -1.16 -0.76", "O4 -1.230 0.965 -0.739 -1.16 -0.78", "O5 0.502 -1.207 -2.823 -1.13 -1.32", "O6 2.708 1.212 -0.568 -1.13 -1.36", "Cu7 -2.809 0.008 2.737 +0.51 -0.61", "Cu8 -2.437 2.052 0.274 +0.51 -0.59", "Cu9 -0.326 -2.125 2.333 +0.51 -0.51", "Cu10 -0.655 2.088 2.674 +0.51 -0.49", "Cu11 -2.690 -2.109 0.482 +0.52 -0.49", "Cu12 -0.513 2.258 -1.836 +0.51 -0.43", "Cu13 1.753 -2.390 0.404 +0.50 -0.37", "Cu14 -0.625 -2.316 -1.897 +0.52 -0.51", "Cu15 1.750 2.281 0.571 +0.52 -0.55", "Cu16 1.669 -0.068 2.378 +0.53 -0.56", "O17 -3.815 -1.107 1.577 -1.09 -0.57", "O18 -1.779 1.150 3.853 -1.09 -0.65"]}, "references": {"Na_Cu(0)": "One Na lies on a 2-fold site of Cu, with 2 O at 2.10 Å.", "Zn_Cu(+1)": "One Zn lies on a 2-fold site of Cu, with 2 O at 1.85 Å."}, "primitive_cell_Å": ["4.2470 0.0000 0.0000", "0.0000 4.2470 0.0000", "0.0000 0.0000 4.2470"], "supercell_matrix": [[-2, 1, 2], [2, -2, 1], [2, 1, 2]], "nearest_image_Å": 12.7}, "run_times": ["r²SCAN relaxation in VASP, with core levels and a triplet's single point, 3 runs (120 atoms): 956 to 3,810 s each on 16 vCPUs (AMD EPYC).", "r²SCAN relaxation of the perfect cell in VASP, with core levels (120 atoms): 454 s on 16 vCPUs (AMD EPYC).", "r²SCAN single point in VASP, and its Bader charges in critic2, 4 runs (120 atoms): 435 to 504 s each on 16 vCPUs (AMD EPYC, Intel Xeon).", "r²SCAN single points without a core hole and with each, in VASP, from a semilocal warm-up, 4 runs (120 atoms): 516 to 1,880 s each on 16 vCPUs (AMD EPYC, Intel Xeon).", "HSE06 single point without a core hole, in VASP, from a semilocal warm-up, 4 runs (120 atoms): 1,467 to 2,066 s each on 16 vCPUs (AMD EPYC, Intel Xeon).", "HSE06 single point with a core hole, in VASP, from a semilocal warm-up, 6 runs (120 atoms): 1,105 to 2,161 s each on 16 vCPUs (AMD EPYC, Intel Xeon).", "PBEsol single points without a core hole and with each, in VASP, from a semilocal warm-up, 4 runs (120 atoms): 311 to 1,002 s each on 16 vCPUs (AMD EPYC, Intel Xeon).", "PBEsol single point without a core hole, in VASP, from a semilocal warm-up (120 atoms): 175 s on 16 vCPUs (AMD EPYC)."]}